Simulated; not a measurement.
{"formula": "La2Ti3O9", "space_group": "C2/m", "property": "surface energy and band edges", "of": {"face": "(3 1 -3)", "terminations": ["half a plane of O, with La2Ti3O3 at 1.31 Å beneath it as cut", "half a plane of O, with La2Ti3O3 at 1.31 Å beneath it as cut"]}, "method": {"name": "r²SCAN on a slab, with HSE06 for the band edges that are marked so", "program": "dft", "known_error": "In our tests on ten faces, ionisation energies were on average 0.4 eV off in HSE06 and 0.8 in r²SCAN, and up to 1.1 and 1.7 too low (MgO), and seven faces' affinities 0.3 and 0.4 eV off on average, and up to 0.9 and 1.2; the surface energy is untested."}, "notes": ["The cut leaves half of one plane on each side, and a face that ends in a whole plane can have very different values.", "The cut breaks 14.9 La–O (2.62 to 2.80 Å) and 9.4 Ti–O (1.87 to 2.09 Å) bonds per nm², for the two new faces together.", "The slab's two sides end in the same planes, but their atoms may lie differently, so its energy and stress are their means, and any pair of numbers has one for each.", "The slab is bare and stoichiometric. A learned potential (PET-OMat) chose its cut and starting positions, from which r²SCAN relaxed it, with its middle held. A reconstruction may have been missed.", "The remaining notes are on the crystal's structure and ground state.", "The gap in r²SCAN is typically 20 to 30% too narrow, by our tests."], "caution": "Some of these results are doubtful; see the notes after them.", "values": {"mean_surface_energy_J_per_m2": 1.1, "ionisation_energy_eV": [6.77, 7.15], "electron_affinity_eV": [4.29, 4.67], "ionisation_energy_hse06_eV": [7.48, 7.87], "electron_affinity_hse06_eV": [3.92, 4.31], "mean_tensile_surface_stress_averaged_over_directions_N_per_m": 0.3, "outer_atoms_move_out_from_slab_middle_A": [{"O": {"least": -0.21, "greatest": 0.03}}, {"O": {"least": -0.33, "greatest": -0.05}}]}, "structure": {"cell": {"a": 16.408, "b": 5.463, "c": 9.528, "beta": 125}, "sites": [["La", "2a", 0, 0, 0], ["La", "2d", 0, 0.5, 0.5], ["La", "4i", 0.1683, 0, 0.5017], ["Ti", "4i", 0.0907, 0, 0.76], ["Ti", "4i", 0.2477, 0, 0.2323], ["Ti", "4i", 0.4182, 0, 0.7553], ["O", "2b", 0, 0.5, 0], ["O", "2c", 0, 0, 0.5], ["O", "4i", 0.1543, 0, 0.9972], ["O", "4i", 0.3293, 0, 0.5001], ["O", "8j", 0.0083, 0.242, 0.2669], ["O", "8j", 0.1591, 0.2511, 0.7263], ["O", "8j", 0.1665, 0.2397, 0.2588]], "relaxed_in": "r²SCAN", "starting_structure": "a calculated one from the Materials Project", "slab": {"atoms": 168, "thickness_A": 16.5, "surface_cell": {"a": 11.6, "b": 11.64, "gamma": 70.7}}}, "ground_state": {"method": "r²SCAN", "program": "dft", "energy_above_hull_meV_per_atom": 31, "magnetic_order": "none"}, "notes_on_the_results": {"notes": ["Relaxing moves O atoms by up to 1.7 Å, so the values are of a face that has rearranged, and may no longer end as it was cut."]}, "run_times": {"this_property": ["The learned potential PET-OMat, first guess at the structure, which DFT may not use (28 atoms): 9 s on 4 vCPUs (AMD EPYC).", "The learned potential PET-OMat, screening and relaxations of candidate slabs, 6 runs (at most 128 atoms): from 2.0 min (1 face) to 15 min (16 faces) on 16 vCPUs, summing to 31 min.", "r²SCAN single point, 28 runs: from 28 s (84 atoms, 4 k-points, cell with vacuum) to 13 min (140 atoms, 49 k-points, cell with vacuum) on 16 vCPUs (AMD EPYC), summing to 89 min.", "r²SCAN single point, 3 runs (28 atoms): from 30 s (48 k-points) to 40 s (54 k-points) on 4 vCPUs (AMD EPYC), summing to 1.7 min.", "r²SCAN single point, 3 runs (28 atoms): from 28 s to 40 s (both of those: 42 k-points) on 4 vCPUs, summing to 1.7 min.", "r²SCAN relaxation in a fixed cell, 6 runs (4 k-points, cell with vacuum): from 34 s (84 atoms, 9 steps) to 5.5 min (168 atoms, 12 steps) on 16 vCPUs (AMD EPYC), summing to 13 min.", "r²SCAN single point with band energies, 3 runs (cell with vacuum): from 4.1 min (168 atoms, 4 k-points, bands at 14 k-points) to 5.6 min (140 atoms, 9 k-points, bands at 20 k-points) on 16 vCPUs (AMD EPYC), summing to 14 min.", "r²SCAN single point with band energies, 2 runs (28 atoms, bands at 1 k-point): 11 s (36 k-points) and 11 s (30 k-points) on 4 vCPUs (AMD EPYC).", "HSE06 single point with band energies (28 atoms, 36 k-points, bands at 3 k-points): 46 s on 16 vCPUs (AMD EPYC).", "HSE06 single point, 3 runs (4 k-points, cell with vacuum): from 2.6 min (84 atoms) to 5.3 min (112 atoms) on 16 vCPUs (AMD EPYC), summing to 11 min.", "Together these used 42 vCPU-hours.", "These runs were for 8 cuts of its faces together."]}}